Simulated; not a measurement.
{"formula": "MgIn2S4", "space_group": "P-1", "property": "band gap under pressure", "method": {"name": "r²SCAN+rVV10, from cells of slightly less and more volume with the shape and atoms relaxed, at 0 K", "program": "dft", "known_error": "In our tests of r²SCAN on nine mostly stiff crystals without moments, the gap's dE/d ln V was on average 1.0 eV from the measured one and its dE/dP 7 meV per GPa, though a soft crystal's error per GPa can be many times that."}, "notes": ["Its molecules, chains or layers are only weakly bound to one another, so the modulus, and any slope per GPa, is rough.", "The remaining notes are on the crystal's structure and ground state.", "The gap in r²SCAN+rVV10 is typically 20 to 30% too narrow, by our tests."], "caution": "Some of these results are doubtful; see the notes after them.", "values": {"gap_slope_with_pressure_meV_per_GPa": 46.3, "gap_slope_with_log_volume_eV": -1.78, "least_direct_gap_slope_with_log_volume_eV": null, "hydrostatic_bulk_modulus_GPa": 38.3}, "structure": {"cell": {"a": 6.77, "b": 7.818, "c": 12.769, "alpha": 81.12, "beta": 84.92, "gamma": 89.97}, "sites": [["Mg", "2i", 0.1328, 0.1996, 0.1997], ["Mg", "2i", 0.2493, 0.3747, 0.4985], ["In", "2i", 0.1392, 0.6997, 0.2011], ["In", "2i", 0.2401, 0.8755, 0.5002], ["In", "2i", 0.3699, 0.046, 0.8014], ["In", "2i", 0.3697, 0.5554, 0.7974], ["S", "2i", 0.0988, 0.6478, 0.3945], ["S", "2i", 0.105, 0.154, 0.3918], ["S", "2i", 0.1837, 0.7798, 0.879], ["S", "2i", 0.1865, 0.2815, 0.8785], ["S", "2i", 0.3103, 0.9723, 0.1202], ["S", "2i", 0.3121, 0.467, 0.1217], ["S", "2i", 0.3986, 0.5981, 0.6036], ["S", "2i", 0.4009, 0.1008, 0.6062]], "relaxed_in": "r²SCAN+rVV10", "starting_structure": "a calculated one from the Alexandria database"}, "ground_state": {"method": "r²SCAN+rVV10", "program": "dft", "energy_above_hull_meV_per_atom": 24, "band_gap_eV": 2.13, "magnetic_order": "none"}, "notes_on_the_results": {"notes": ["With 2% less and more volume (steps of 0.02 in ln V), and the shape and atoms relaxed, the pressure changes by +0.87 and −0.66 GPa, which is a bulk modulus of 38.3 GPa. Each 1% of volume changes a by 0.20%, b by 0.20% and c by 0.58%, and the angles too.", "The r²SCAN+rVV10 gap changes by +41 meV when squeezed and by −30 meV when stretched, so dE/d ln V is −1.78 eV and dE/dP is 46.3 meV per GPa.", "The least direct gap changes by +10 meV when squeezed and by −29 meV when stretched. Those make no single slope. The squeezed side alone gives a dE/d ln V of −0.48 eV and the stretched side −1.47, and neither counts as a result.", "The remaining notes are on the crystal's structure and ground state.", "The crystal lies 24 meV per atom above another structure of this formula, one from the Materials Project in space group Fd-3m."]}, "run_times": {"this_property": ["r²SCAN+rVV10 relaxation in a fixed cell, 11 runs (28 atoms, 60 k-points): from 22 s (3 steps) to 3.0 min (5 steps) on 16 vCPUs, summing to 13 min.", "r²SCAN+rVV10 single point with band energies, 3 runs (28 atoms, 18 k-points): from 11 s (bands at 38 k-points) to 17 s (bands at 51 k-points) on 16 vCPUs (AMD EPYC), summing to 42 s.", "Together these used 3.7 vCPU-hours."]}}